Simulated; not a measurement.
{"formula": "HfNF", "space_group": "P2_1/c", "property": "elastic stiffness", "method": {"name": "r²SCAN, from the stresses under strains of about 1% with the atoms relaxed, at 0 K", "program": "dft", "known_error": "In our tests of r²SCAN on semiconductors and insulators without moments, the bulk modulus was typically 6% from the measured one (167 crystals), and the shear modulus 4%, mostly too high (57)."}, "notes": ["The constants are the independent ones, in Voigt's notation, with x along a and y in the plane of a and b.", "The first three moduli are a polycrystal's, as Hill's means of Reuss's and Voigt's bounds, and they give the sound speeds and the Debye temperature. The hydrostatic bulk modulus is a single crystal's, in the limit of zero pressure. The minimum conductivity is Cahill's estimate of what vibrations alone would carry in the same solid fully disordered, at high temperature, and isn't the crystal's.", "An elastically stable crystal can still have unstable vibrations.", "The values leave out spin–orbit coupling.", "The remaining notes are on the crystal's structure and ground state.", "The gap in r²SCAN is typically 20 to 30% too narrow, by our tests."], "caution": "Some of these results are doubtful; see the notes after them.", "structure": {"cell": {"a": 5.315, "b": 5.29, "c": 5.367, "beta": 99.92}, "sites": [["Hf", "4e", 0.1781, 0.0198, 0.2843], ["N", "4e", 0.0378, 0.747, 0.5086], ["F", "4e", 0.4518, 0.1658, 0.6632]], "relaxed_in": "r²SCAN", "starting_structure": "a calculated one, made by putting other elements into a structure from the Materials Project or the Crystallography Open Database and relaxing it with the learned potential PET-OMat"}, "values": {"bulk_modulus_GPa": 157, "shear_modulus_GPa": 61.3, "young_modulus_GPa": 163, "poisson_ratio": 0.33, "elastically_stable": true, "elastic_constants_GPa": {"C11": 266, "C12": 82.6, "C13": 110, "C22": 338, "C23": 62.0, "C33": 362, "C44": 60.5, "C55": 41.4, "C66": 50.5, "C15": 53.3, "C25": 15.6, "C35": -33.5, "C46": 0.1}, "density_g_per_cm3": 9.45, "hydrostatic_bulk_modulus_GPa": 149, "bulk_modulus_bounds_GPa": [149, 164], "shear_modulus_bounds_GPa": [44.7, 77.9], "universal_anisotropy_index": 3.8, "bulk_over_shear_modulus": 2.55, "young_moduli_along_x_y_z_GPa": [124, 309, 213], "linear_compressibilities_along_x_y_z_per_TPa": [3.8, 2.12, 0.77], "longitudinal_sound_speed_km_per_s": 5.02, "transverse_sound_speed_km_per_s": 2.55, "mean_sound_speed_km_per_s": 2.85, "debye_temperature_K": 367, "minimum_lattice_thermal_conductivity_W_per_m_K": 1.1}, "ground_state": {"method": "r²SCAN", "program": "dft", "energy_above_hull_meV_per_atom": 0, "magnetic_order": "none"}, "notes_on_the_results": {"notes": ["The crystal is so anisotropic that its polycrystal's shear modulus, and what follows from that, is only a rough guide."]}, "run_times": {"this_property": ["r²SCAN relaxation in a fixed cell for the elastic constants, 9 runs (12 atoms, 126 k-points): from 8 s (1 step) to 21 s (5 steps) on 16 vCPUs (AMD EPYC), summing to 2.4 min."]}}